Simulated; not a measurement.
{"formula": "Mg3IrCu2In3", "space_group": "P-62m", "property": "Mössbauer parameters", "of": {"nucleus": "193Ir"}, "method": {"name": "r²SCAN", "program": "dft", "known_error": "These runs use's own PAW data, which differ from the ground state's."}, "notes": ["Spin–orbit coupling is left out, which can move the gradients at and beside Ir and In. In our tests it moved some heavy elements' by next to nothing, and Bi's in Bi₂Se₃ by over half."], "caution": "Some of these results are doubtful; see the notes after them.", "structure": {"cell": {"a": 7.647, "c": 3.185}, "sites": [["Mg", "3f", 0.2761, 0, 0], ["Ir", "1b", 0, 0, 0.5], ["Cu", "2c", "1/3", "2/3", 0], ["In", "3g", 0.6243, 0, 0.5]], "relaxed_in": "r²SCAN", "starting_structure": "a calculated one from the Alexandria database"}, "values": {"sites": {"Ir": {"isomer_shift_mm_per_s": -0.19, "quadrupole_splitting_mm_per_s": 0.05}}}, "ground_state": {"method": "r²SCAN", "program": "dft", "energy_above_hull_meV_per_atom": 73, "magnetic_order": "none"}, "notes_on_the_results": {"notes": ["The parameters are for atoms at rest. Velocities are for the γ ray of 73 keV. The splitting has the sign of eQVzz, for the ground level's tabulated quadrupole moment Q of +751 mb (Stone, IAEA, INDC(NDS)-0833, 2021).", "At Ir, a coarser mesh of k-points changes the quadrupole splitting by 0.04 mm/s.", "So its gradient, in 10²¹ V/m², isn't given as a value: Vzz = +0.33 along c and η = 0.", "By Löwdin's projections in the DFT code, Ir's d orbitals hold 8.57 electrons, and dxy + dx²−y² − (dxz + dyz)/2 − dz² is +0.04, with z along the axis of Vzz. These counts move charge from anions to cations, so they compare only between sites with like neighbours, and to about 0.03 electron. A positive imbalance makes Vzz more positive, but uneven p orbitals, which aren't counted, often outweigh it.", "The isomer shift is against Ir metal, from the density at the nucleus by a straight line that is fitted to the measured shifts of 7 sites. So few sites make the known error itself unsure, and five of them are complex ions, which we calculated in salts of our own choice."]}, "run_times": {"this_property": ["r²SCAN single point with electric field gradients (9 atoms, 3,146 k-points): 2.4 min on 4 vCPUs (Intel Xeon).", "r²SCAN single point with electric field gradients on a coarser k-mesh as a check (9 atoms, 1,620 k-points): 75 s on 4 vCPUs (Intel Xeon).", "r²SCAN single point (9 atoms, 784 k-points): 50 s on 4 vCPUs (Intel Xeon).", "Together these used 18 vCPU-minutes."]}}